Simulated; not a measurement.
{"formula": "CaY3Se4", "space_group": "I4/mmm", "property": "Bader charges", "method": {"name": "r²SCAN, with Bader's analysis of the density", "program": "our DFT code", "known_error": "In our tests on over 100 crystals, our DFT code's and VASP's mean charges of an element differed by 0.01 e in the median, and by about 0.3 e at most, in perchlorates, where our DFT code's match a calculation with all the electrons."}, "notes": ["A Bader charge is not an oxidation state: in a salt it's usually smaller, and in an alloy it also counts how the atoms share the space.", "Our own script averages the atoms' charges, and gives any maximum of the density on a bond between two like atoms of a non-metal or metalloid to those atoms.", "Electrons between the atoms, as in an electride, count as an atom's unless the density has a maximum there."], "structure": {"cell": {"a": 5.785, "c": 11.58}, "sites": [["Ca", "2a", 0, 0, 0], ["Y", "2b", 0, 0, 0.5], ["Y", "4d", 0, 0.5, 0.25], ["Se", "4c", 0, 0.5, 0], ["Se", "4e", 0, 0, 0.2488]], "relaxed_in": "r²SCAN", "starting_structure": "a calculated one from the Alexandria database"}, "values": {"mean_charges_e": {"Ca": 1.41, "Y": 1.71, "Se": -1.64}, "mean_basin_volumes_Å3": {"Ca": 13.2, "Y": 16.4, "Se": 32.9}}, "ground_state": {"method": "r²SCAN", "program": "our DFT code", "energy_above_hull_meV_per_atom": 14, "magnetic_order": "none"}, "run_times": {"this_property": ["Our DFT code, r²SCAN single point with Bader charges (8 atoms, 432 k-points): 17 s on 4 vCPUs (AMD EPYC)."]}}